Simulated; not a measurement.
{"formula": "Al2BiP", "space_group": "I-42d", "property": "dielectric response", "method": {"name": "r²SCAN perturbation theory for the field, and r²SCAN+rVV10 finite displacements for the vibrations, at 0 K", "program": "dft", "known_error": "In our tests against measurements, in r²SCAN, electronic permittivities of main-group and closed-shell compounds were typically 4% too high (65 crystals), and static ones under 20 were 4% off (85, mostly measured at room temperature)."}, "notes": ["In our tests on crystals that have gaps under 1.5 eV and no Pb or Bi, the electronic permittivity was up to 40% off.", "The indices and the reflectance, at normal incidence, hold well below the gap and above the vibrations, and the polarisability is by Clausius and Mossotti's relation. A single permittivity is a mean over directions, and the single index and the reflectance follow from the mean electronic permittivity. The principal indices are listed lowest first, and the birefringence is their spread.", "Tensors have x along a and y in the plane of a and b, and a Born tensor is that of the atom at its site's listed position, with a row for each direction of the field.", "The listed frequencies are harmonic, at Γ and transverse, with each degenerate set given once. Stability away from Γ wasn't calculated.", "The static permittivity is for a cell that keeps its shape, so it leaves out any part from a piezoelectric strain.", "The remaining notes are on the crystal's structure and ground state.", "Without spin–orbit coupling, the gap in r²SCAN+rVV10 of a compound of Pb, Bi or Po can be far wider than the real one, as it is in PbTe and Bi₂Te₃.", "With spin–orbit coupling a gap in r²SCAN+rVV10 is usually too narrow, so it needn't be nearer the real one than the gap without."], "caution": "Some of these results are doubtful; see the notes after them.", "structure": {"cell": {"a": 5.901, "c": 11.65}, "sites": [["Al", "8d", 0.297, 0.25, 0.125], ["Bi", "4a", 0, 0, 0], ["P", "4b", 0, 0, 0.5]], "relaxed_in": "r²SCAN+rVV10", "starting_structure": "a calculated one from the Alexandria database"}, "values": {"static_permittivity": 12.7, "electronic_permittivity": 10.6, "ionic_permittivity": 2.11, "refractive_index": 3.26, "principal_refractive_indices": [3.259, 3.259, 3.26], "birefringence": 0.001, "reflectance_below_the_gap": 0.281, "electronic_polarisability_Å3_per_formula_unit": 18.5, "static_permittivity_tensor": [[12.7, 0, 0], [0, 12.7, 0], [0, 0, 12.7]], "electronic_permittivity_tensor": [[10.6, 0, 0], [0, 10.6, 0], [0, 0, 10.6]], "born_charges_e": [{"site": "Al", "mean": 2.07, "tensor": [[2.15, 0, 0], [0, 2.09, -0.03], [0, 0.07, 1.97]]}, {"site": "Bi", "mean": -1.29, "tensor": [[-1.42, -0.08, 0], [0.08, -1.42, 0], [0, 0, -1.03]]}, {"site": "P", "mean": -2.85, "tensor": [[-2.82, -0.06, 0], [0.06, -2.82, 0], [0, 0, -2.92]]}], "infrared_active_frequencies_cm-1": [64, 120, 133, 211, 272, 294, 364, 413, 420], "permittivity_that_each_adds": [0.01, 0.07, 0.06, 0.03, 0.16, 0.22, 0.45, 0.7, 0.41], "other_optical_frequencies_cm-1": [83, 250, 308, 312, 368, 376], "highest_polar_longitudinal_frequency_cm-1": 445}, "ground_state": {"method": "r²SCAN+rVV10", "program": "dft", "energy_above_hull_meV_per_atom": 66, "magnetic_order": "none"}, "notes_on_the_results": {"notes": ["The least direct gap is only 1.15 eV in r²SCAN+rVV10, whose gaps are usually too narrow, and spin–orbit coupling is left out, so the electronic permittivity and the figures that follow from it may be far off.", "Of the 2.11 that the ions add to the mean permittivity, 0.70 comes from the vibration at 413 cm⁻¹ (kinetic energy 51% P and 49% Al), 0.45 from that at 364 cm⁻¹ (51% P and 47% Al) and 0.41 from that at 420 cm⁻¹ (51% Al and 49% P). The lowest vibration that adds 0.1 or more is at 272 cm⁻¹ (86% Al and 13% Bi), and adds 0.16. The polar vibrations' mean frequency, weighted by what each adds and taken over inverse squares, is 332 cm⁻¹. That leaves out those under 133 cm⁻¹, which together add only 0.09.", "The lowest optical vibration's kinetic energy is 85% Bi and 13% Al, and the highest one's 51% Al and 49% P."]}, "run_times": {"this_property": ["r²SCAN+rVV10 finite-difference Γ-point phonons with their ground state (8 atoms, 147 k-points): 33 s on 16 vCPUs (Intel Xeon).", "r²SCAN DFPT permittivity and Born charges with their ground state (8 atoms, 147 k-points, 9×9×9 k-mesh for the density and further k-points of its own for the field's response): 3.2 min on 4 vCPUs (Intel Xeon Platinum 8259CL).", "Together these used 22 vCPU-minutes."]}}